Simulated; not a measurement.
{"formula": "AgAuZn2", "space_group": "Fm-3m", "property": "phonon-limited electrical resistivity", "method": {"name": "Harmonic phonons and their coupling to the electrons by linear response in PBEsol, with spin–orbit coupling, and then the Boltzmann equation, whose result our own script scales to the converged plasma energy", "program": "dft", "known_error": "In our tests on 16 heavy metals it gave 0.6 to 1.3 times the measured resistivities, and typically 0.85 times."}, "notes": ["The mesh of phonons stands for a supercell 18 Å wide. The electrons' smearing of 0.4 eV, with which the phonons were calculated, can hide a weak charge-density wave. For the sums over the Fermi surface, the phonons and their coupling were interpolated onto a much denser mesh.", "The wire is a square one along an edge of the cubic cell, whose walls scatter every electron diffusely. Wires in other directions may differ: in our two tests on cubic metals, they gave up to 7% more in NiAl, and about twice as much in ReO₃.", "In our tests on 19 superconductors, which were without spin–orbit coupling, λ in PBEsol missed the value inferred from experiment by a factor of 1.4 on average.", "It's in PBEsol since the DFT code's linear response in r²SCAN doesn't take spin–orbit coupling."], "caution": "Some of these results are doubtful; see the notes after them.", "values": {"resistivity_300K_microohm_cm": 7.2, "resistivity_rise_300K_percent_per_K": 0.34, "resistivity_77K_microohm_cm": 1.6, "resistivity_of_8nm_wire_along_best_of_three_axes_300K_microohm_cm": 18, "current_weighted_mean_free_path_300K_nm": 13, "drude_lifetime_300K_fs": 8.4, "electronic_thermal_conductivity_by_wiedemann_franz_300K_W_per_m_K": 100, "plasma_energy_eV": 9.0, "root_mean_square_fermi_speed_1e6_m_per_s": 1.39, "states_of_both_spins_at_fermi_level_per_eV_per_atom": 0.24, "electron_phonon_coupling_lambda": 0.45, "transport_electron_phonon_coupling": 0.5, "phonon_energy_below_which_half_of_the_transport_coupling_lies_meV": 6.9, "phonon_energy_below_which_half_of_the_resistivity_at_77K_lies_meV": 6.2}, "structure": {"cell": {"a": 6.283}, "sites": [["Ag", "4a", 0, 0, 0], ["Au", "4b", 0.5, 0.5, 0.5], ["Zn", "8c", 0.25, 0.25, 0.25]], "relaxed_in": "r²SCAN", "starting_structure": "a measured one from the Crystallography Open Database"}, "ground_state": {"method": "r²SCAN", "program": "dft", "energy_above_hull_meV_per_atom": 0, "magnetic_order": "none"}, "notes_on_the_results": {"notes": ["The values aren't for the structure given, but for the one to which it relaxes again in PBEsol without spin–orbit coupling, where its volume is 2.0% smaller.", "In μΩ cm, the resistivity is 1207 times the transport coupling, λ_tr, over the square of the plasma energy in eV, times 0.99 for how fully 300 K excites the phonons, and times 0.97 for the rest: the current favours the states that scatter least, and the bands change within kT of the Fermi level. The rise with temperature and the value at 77 K are by Ziman's formula, which at 77 K lay 10 to 80% above the full Boltzmann equation in our tests.", "The mean free path isn't scaled to the converged plasma energy, and its convergence with the mesh for the Fermi surface wasn't checked. With an eighth of the points on the mesh for the Fermi surface, the resistivity comes out within 1%, and the wire's differs by 1%. The full mesh's density of states is within 3% of the converged one. There were 2 runs, in which the phonons' mesh, the k-points and the Fermi surface's mesh stood for supercells of the following widths. At 13, 40 and 97 Å, the softest phonons depended much on their interpolation, and λ was 0.44. The run at 18, 35 and 115 Å gave this result.", "The remaining notes are on the crystal's structure and ground state.", "Learned potentials relaxed some other structures of this formula and put them higher, and DFT didn't calculate them, so one may still be lower."]}, "run_times": {"this_property": ["PBEsol single point (4 atoms, 5×5×5 k-mesh): 7 s on 4 vCPUs (AMD EPYC).", "PBEsol relaxation, 2 runs (4 atoms, 5 steps): 9 s (9×9×9 k-mesh) and 11 s (15×15×15 k-mesh) on 4 vCPUs (AMD EPYC).", "PBEsol+SOC DFPT electron–phonon coupling with its ground state, Boltzmann resistivity and Eliashberg equations, 2 runs (4 atoms): 27 min (9×9×9 k-mesh, 3×3×3 q-mesh, 22×22×22 fine k- and q-mesh) and 62 min (8×8×8 k-mesh, 4×4×4 q-mesh, 26×26×26 fine k- and q-mesh) on 60 vCPUs (Intel Xeon).", "Together these used 89 vCPU-hours."]}}